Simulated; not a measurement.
{"formula": "YB4", "space_group": "P4/mbm", "property": "relaxed structure and ground state", "method": {"name": "rev-vdW-DF2", "program": "VASP 6.6.1", "in_general": "The crystal is relaxed with density functional theory in VASP, a plane-wave PAW code, using rev-vdW-DF2, a nonlocal van der Waals functional, with spin. DFT starts from a learned potential's guess (PET-MAD or PET-OMat) where that lies near the starting structure, and from the starting structure too where the guess goes far. A few collinear magnetic orders are tried wherever a moment survives, and the relaxation keeps the starting symmetry unless such an order lowers it. All this is at 0 K, for perfectly ordered crystals, without zero-point energy, spin–orbit coupling or a Hubbard U. VASP gives the energies, forces and stresses, and our own optimiser moves the atoms and the cell, with the stress corrected for the finite cutoff."}, "values": {"volume_Å3_per_atom": 10.07, "density_g_per_cm3": 4.36, "formation_energy_eV_per_atom": -0.625, "band_gap_eV": 0.0, "magnetic_order": "none"}, "structure": {"cell": {"a": 7.087, "c": 4.011}, "sites": [["Y", "4g", 0.1821, 0.6821, 0], ["B", "4e", 0, 0, 0.2028], ["B", "4h", 0.4131, 0.9131, 0.5], ["B", "8j", 0.0386, 0.1765, 0.5]], "relaxed_in": "rev-vdW-DF2", "starting_structure": "a calculated one from the Materials Project", "before_relaxation": {"space_group": "P4/mbm", "cell": {"a": 7.104, "c": 4.019}, "sites": [["Y", "4g", 0.1823, 0.6823, 0], ["B", "4e", 0, 0, 0.203], ["B", "4h", 0.4128, 0.9128, 0.5], ["B", "8j", 0.0383, 0.1758, 0.5]]}}, "notes_on_the_results": {"notes": ["Relaxed YB₄: space group P4/mbm, 20 atoms in the primitive cell, 10.07 Å³ per atom, 4.36 g/cm³", "Neighbours: Y has 18 B at 2.72 to 3.06 Å and 5 Y (1 at 3.65 and 4 at 3.67 Å). B1 has 5 B (1 at 1.63 and 4 at 1.75 Å) and 4 Y at 2.72 Å. B2 has 3 B (2 at 1.71 and 1 at 1.74 Å) and 6 Y (4 at 2.85 and 2 at 3.06 Å). B3 has 5 B (1 at 1.71, 2 at 1.75 and 2 at 1.81 Å) and 4 Y (2 at 2.73 and 2 at 2.82 Å).", "Formation energy: −0.625 eV per atom, from hcp Y (space group P6_3/mmc) and α-rhombohedral B (space group R-3m).", "Magnetism: no moments survive from a start with parallel spins.", "Band gap (rev-vdW-DF2): none, so it is a metal. Its electrons could fill whole bands, but these overlap the next by at least 0.79 eV. The density of states at the Fermi level, averaged over about 0.1 eV, is 0.11 per eV per atom."]}, "run_times": {"this_calculation": ["VASP, rev-vdW-DF2 single point, 2 runs (20 atoms): 49 s (24 k-points, spin-polarised, light settings) and 2.6 min (216 k-points) on 32 vCPUs (AMD EPYC).", "The learned potential PET-OMat, finite-difference Hessian to precondition DFT's relaxation, 2 runs (20 atoms): 9 to 12 s each on 4 vCPUs (Intel Xeon).", "VASP, rev-vdW-DF2 relaxation, 2 runs (20 atoms): 6.2 min (90 k-points, 7 steps) and 9.2 min (216 k-points, 5 steps) on 32 vCPUs (AMD EPYC).", "VASP, rev-vdW-DF2 single point with band energies (20 atoms, 216 k-points, bands at 69 k-points): 3.2 min on 32 vCPUs (AMD EPYC).", "Together these used 12 vCPU-hours."]}}